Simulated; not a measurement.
{"material": "amorphous SiO₂/largely crystalline HfO₂ with an oxide layer of 50% Dy and 50% Ta", "family": "dipole layers between amorphous silica and largely crystalline hafnia", "design": {"dopant": "Ta", "codopant": "Dy", "share": 50}, "added_cations_1e14_per_cm2": {"Dy": 3.63, "Ta": 3.63}, "method": "Learned potentials made this structure. NEP89 quenched the two films, and PET-MAD relaxed them, and then, with every mass set to 25 u, melted the middle of the stack at 5000 K, held it at 3200 K for 4.5 ps, cooled it to 1400 K in 9 ps and then to 100 K, and relaxed it. r²SCAN in our DFT code at 500 eV (PAW, Γ point, dipole correction) then relaxed it for up to 12 steps, towards 0.12 eV/Å. Atoms tagged 0 stayed where the potentials put them, and those tagged 2 moved as one body. The undoped stacks' and crystalline oxides' values were calculated beforehand in our DFT code, with the same PAW files. A threshold shift is the vacuum step of a blank, which is the same stack with a layer of HfO₂, less this stack's. The learned potential is poor for open 4f shells, so it melted Y in place of Dy, and only the DFT relaxation tells the two apart. There Dy is trivalent, with its 4f electrons held in the core, so their levels are left out of the gap.", "check_against_measurements": "This method missed its check: for six elements, differences between mean shifts were 0.32 V off, where 0.25 was allowed and predicting no change gives 0.44. That supports a large change's direction, and not its size. The other quantities are unchecked. Measured with Dy alone, in other stacks: about −0.25 V from a 1 nm cap, of which an unknown share reached the interface (Van Elshocht et al., Journal of Vacuum Science and Technology B 27, 209, 2009).", "limits": "There is no silicon channel, gate metal or fixed charge, and the layer was put at the interface by hand. The potentials have no explicit long-range electrostatics. PET-MAD's energies favour large dipoles more than r²SCAN's do, so it probably exaggerates differences between layers. The slab's free faces can set its gap. The melt's height is fixed by an assumed volume for each oxide, which the added thickness mostly repeats.", "note": "This is one small glass. Its step scatters from glass to glass by 0.6 to 1.2 V, depending on the layer, so only the mean of many is a prediction. A state's shares are as our DFT code divides it among the atoms, and another division would give other shares.", "caution": "Some of these results are doubtful; see the notes after them.", "zero_of_the_shifts": "The blank only adds HfO₂ to HfO₂, which should shift nothing, yet its vacuum step lies 0.26 ± 0.05 V from that of the stack with no layer, for an unknown cause. So the zero of these shifts is unsure by about that much, and those from the blank were mostly more negative than the measured ones. This layer's mean shift is negative from the blank and positive from the stack with no layer, so the calculation doesn't show which way it moves a threshold.", "threshold_shift_of_all_cells_V": {"mean": -0.116, "standard_error": 0.074, "cells": 128, "mean_from_the_stack_with_no_layer": 0.149}, "r2SCAN": {"vacuum_step_hafnia_less_silica_eV": -1.985, "slab_gap_eV": 3.705, "highest_filled_state_shares": {"Si": 0.0, "O": 0.95, "Hf": 0.02, "Dy": 0.02, "Ta": 0.01}, "lowest_empty_state_shares": {"Si": 0.0, "O": 0.34, "Hf": 0.11, "Dy": 0.0, "Ta": 0.54}, "threshold_shift_V": 0.384, "largest_force_left_eV_per_angstrom": 0.085, "dopants": {"Dy": {"effective_coordination_number": 5.74, "oxygen_bond_angstrom": 2.26, "share_of_its_oxygens_on_Si": 0.42, "share_of_its_oxygens_on_Hf": 0.58}, "Ta": {"effective_coordination_number": 5.09, "oxygen_bond_angstrom": 1.948, "share_of_its_oxygens_on_Si": 0.26, "share_of_its_oxygens_on_Hf": 0.53}}, "Si_O_Si_bridges": 41, "oxygens_on_one_Si": 14, "O_O_bonds": 0}, "structure_from_the_learned_potentials": {"cell_angstrom": [10.5, 10.5, 29.0], "elements": "Si Si Si Si O Si O O O O O O O O Si O Si O O O O Si Si O Si O Si Si O Si O Si O O Si O O Si Si O Si O O O Si O Si O O O O O O O O Si O O O Si O O O O O O Si O O O Si O O O O Hf Hf Hf O O Hf O Hf O Hf O O Hf O O Hf Hf O O Hf Hf O O Hf Hf O O O O Hf O O Hf O Hf O O Hf O O O O O O O Hf O O O O Hf Hf O O O O O Hf Hf O O O O O O O O Hf Hf O O O O O O Dy O O Ta Dy Dy O Ta O Ta O O O Ta Dy O O O", "tags": "101101010100101010011001100100000010100100011100110111110010110101011110122222222111122111122121111111221112212121212212111211212211122212122222111111111111111111111111", "positions_angstrom": [[6.596, 9.81, 13.426], [0.029, 0.477, 6.19], [3.968, 9.907, 12.077], [1.778, 2.792, 9.567], [0.359, 4.674, 5.55], [7.27, 2.771, 10.993], [9.82, 3.483, 7.572], [5.82, 2.311, 14.616], [0.684, 6.24, 7.76], [7.516, 9.276, 12.197], [0.181, 1.954, 5.538], [3.672, 9.9, 7.842], [0.286, 6.813, 10.166], [10.15, 7.222, 5.561], [4.679, 3.768, 9.508], [7.643, 7.976, 5.639], [0.034, 5.637, 9.08], [6.54, 6.491, 7.437], [8.519, 3.264, 5.27], [4.005, 10.084, 10.46], [1.348, 8.496, 11.794], [5.299, 6.483, 8.449], [2.772, 0.63, 7.24], [4.847, 6.65, 15.848], [8.495, 10.369, 11.47], [7.267, 3.893, 7.492], [9.726, 9.904, 8.71], [1.52, 5.187, 13.502], [4.418, 3.445, 7.941], [9.18, 8.419, 6.066], [9.658, 9.838, 5.39], [4.358, 3.107, 6.37], [4.987, 6.878, 5.358], [2.139, 1.494, 8.468], [4.954, 2.176, 15.953], [1.559, 10.446, 6.398], [5.291, 10.486, 12.795], [0.732, 6.16, 6.13], [6.57, 6.749, 5.849], [5.152, 7.998, 9.076], [3.713, 6.039, 6.021], [9.44, 8.628, 7.685], [3.912, 6.239, 7.625], [5.784, 2.899, 10.351], [3.878, 9.012, 9.209], [2.255, 6.168, 12.455], [8.556, 4.02, 8.447], [9.779, 0.637, 7.634], [2.77, 0.084, 12.977], [7.81, 9.155, 16.554], [2.232, 6.563, 5.628], [7.461, 0.43, 14.256], [5.286, 5.299, 9.57], [9.796, 10.458, 12.426], [8.325, 3.235, 9.847], [1.173, 8.176, 10.209], [7.074, 5.351, 5.199], [8.817, 5.601, 8.77], [0.958, 1.997, 10.664], [9.993, 3.36, 5.961], [0.872, 4.243, 9.397], [3.911, 8.282, 12.308], [3.708, 4.437, 5.673], [0.574, 9.492, 9.488], [3.584, 1.677, 6.282], [1.505, 3.602, 13.305], [7.146, 3.866, 5.867], [3.212, 3.411, 10.109], [2.627, 8.019, 9.523], [8.639, 10.062, 9.884], [2.44, 7.757, 12.738], [5.812, 2.971, 5.637], [9.434, 2.933, 17.994], [0.609, 6.692, 23.749], [7.612, 6.692, 23.741], [4.112, 0.073, 22.271], [5.861, 2.738, 23.371], [7.612, 0.075, 22.273], [5.861, 4.208, 21.979], [9.364, 6.737, 21.786], [9.361, 2.738, 23.378], [0.778, 9.815, 16.224], [3.966, 9.567, 18.463], [5.825, 2.521, 17.37], [0.574, 9.769, 18.194], [5.863, 6.736, 21.786], [9.362, 4.209, 21.987], [2.77, 6.963, 16.07], [1.94, 8.522, 18.956], [4.163, 5.519, 20.112], [2.604, 10.198, 15.161], [7.612, 5.323, 22.268], [7.608, 3.886, 23.799], [6.125, 5.262, 18.119], [0.612, 5.325, 22.274], [7.641, 3.95, 17.642], [4.146, 2.734, 19.633], [9.574, 8.415, 18.618], [0.353, 4.322, 18.331], [2.269, 1.832, 19.643], [9.159, 0.321, 18.091], [7.879, 6.316, 15.898], [2.358, 1.489, 21.789], [2.36, 9.461, 21.987], [9.294, 1.718, 19.643], [0.529, 0.379, 20.03], [2.389, 0.457, 18.169], [0.61, 0.076, 22.274], [5.863, 1.486, 21.788], [5.918, 6.69, 19.6], [2.358, 6.74, 21.79], [6.057, 8.001, 17.845], [4.112, 5.324, 22.27], [1.431, 1.247, 14.847], [4.113, 6.69, 23.744], [2.052, 3.223, 17.984], [9.36, 9.46, 21.982], [4.112, 3.883, 23.797], [4.054, 0.29, 20.159], [5.862, 9.458, 21.982], [5.819, 1.576, 19.621], [7.425, 2.814, 19.435], [7.58, 5.612, 20.252], [0.611, 1.443, 23.749], [9.056, 5.483, 18.178], [9.166, 6.774, 19.704], [2.361, 2.737, 23.374], [7.487, 8.096, 19.819], [7.61, 9.134, 23.799], [0.608, 9.135, 23.8], [0.624, 5.84, 19.925], [10.495, 5.695, 13.83], [2.565, 6.816, 19.699], [2.36, 7.988, 23.375], [4.112, 9.132, 23.798], [0.612, 3.886, 23.801], [7.655, 0.309, 20.119], [7.612, 1.443, 23.748], [4.276, 8.013, 19.706], [4.111, 1.441, 23.743], [2.362, 4.21, 21.985], [9.361, 1.489, 21.792], [5.862, 7.986, 23.371], [9.36, 7.987, 23.372], [0.738, 7.12, 16.487], [7.846, 3.565, 15.668], [3.4, 8.846, 16.631], [9.47, 1.976, 14.122], [2.386, 5.382, 14.882], [9.512, 8.036, 14.632], [9.5, 10.157, 14.87], [7.637, 1.265, 11.47], [2.737, 5.951, 17.868], [9.856, 6.435, 15.462], [4.17, 4.219, 18.047], [0.871, 1.545, 12.67], [0.186, 4.564, 16.327], [6.468, 7.554, 16.003], [3.89, 3.393, 16.006], [7.681, 2.525, 14.119], [0.505, 2.937, 19.96], [4.151, 0.764, 15.916], [7.43, 3.506, 12.471], [7.675, 9.476, 18.436], [1.754, 3.23, 15.612], [6.24, 8.588, 14.425], [2.303, 8.18, 14.323], [5.894, 10.459, 18.34]]}, "structure_after_r2SCAN": {"cell_angstrom": [10.5, 10.5, 29.0], "elements": "Si Si Si Si O Si O O O O O O O O Si O Si O O O O Si Si O Si O Si Si O Si O Si O O Si O O Si Si O Si O O O Si O Si O O O O O O O O Si O O O Si O O O O O O Si O O O Si O O O O Hf Hf Hf O O Hf O Hf O Hf O O Hf O O Hf Hf O O Hf Hf O O Hf Hf O O O O Hf O O Hf O Hf O O Hf O O O O O O O Hf O O O O Hf Hf O O O O O Hf Hf O O O O O O O O Hf Hf O O O O O O Dy O O Ta Dy Dy O Ta O Ta O O O Ta Dy O O O", "tags": "101101010100101010011001100100000010100100011100110111110010110101011110122222222111122111122121111111221112212121212212111211212211122212122222111111111111111111111111", "positions_angstrom": [[6.523, 9.704, 13.308], [0.029, 0.477, 6.19], [3.905, 9.837, 12.032], [1.759, 2.786, 9.556], [0.359, 4.674, 5.55], [7.239, 2.785, 10.966], [9.82, 3.483, 7.572], [5.706, 2.154, 14.475], [0.684, 6.24, 7.76], [7.395, 9.242, 12.02], [0.181, 1.954, 5.538], [3.672, 9.9, 7.842], [0.252, 6.795, 10.157], [10.15, 7.222, 5.561], [4.659, 3.768, 9.502], [7.643, 7.976, 5.639], [0.026, 5.624, 9.068], [6.54, 6.491, 7.437], [8.519, 3.264, 5.27], [3.927, 10.065, 10.428], [1.362, 8.387, 11.769], [5.299, 6.483, 8.449], [2.772, 0.63, 7.24], [4.847, 6.521, 15.726], [8.419, 10.345, 11.408], [7.267, 3.893, 7.492], [9.726, 9.904, 8.71], [1.559, 5.026, 13.333], [4.418, 3.445, 7.941], [9.18, 8.419, 6.066], [9.658, 9.838, 5.39], [4.358, 3.107, 6.37], [4.987, 6.878, 5.358], [2.139, 1.494, 8.468], [4.838, 1.978, 15.803], [1.559, 10.446, 6.398], [5.21, 10.43, 12.75], [0.732, 6.16, 6.13], [6.57, 6.749, 5.849], [5.135, 7.994, 9.082], [3.713, 6.039, 6.021], [9.44, 8.628, 7.685], [3.912, 6.239, 7.625], [5.758, 2.87, 10.314], [3.847, 8.989, 9.184], [2.354, 6.014, 12.322], [8.556, 4.02, 8.447], [9.779, 0.637, 7.634], [2.684, -0.037, 12.929], [7.675, 9.026, 16.387], [2.232, 6.563, 5.628], [7.384, 0.302, 14.161], [5.277, 5.295, 9.57], [9.715, 10.336, 12.362], [8.318, 3.226, 9.841], [1.151, 8.138, 10.181], [7.074, 5.351, 5.199], [8.817, 5.601, 8.77], [0.91, 1.977, 10.61], [9.993, 3.36, 5.961], [0.864, 4.238, 9.389], [3.921, 8.203, 12.21], [3.708, 4.437, 5.673], [0.537, 9.486, 9.536], [3.584, 1.677, 6.282], [1.49, 3.439, 13.174], [7.146, 3.866, 5.867], [3.193, 3.41, 10.105], [2.588, 7.993, 9.458], [8.584, 10.132, 9.815], [2.48, 7.603, 12.632], [5.812, 2.971, 5.637], [9.279, 2.686, 17.82], [0.424, 6.469, 23.602], [7.427, 6.468, 23.595], [3.927, -0.15, 22.124], [5.676, 2.514, 23.225], [7.426, -0.148, 22.126], [5.676, 3.985, 21.832], [9.178, 6.513, 21.639], [9.175, 2.514, 23.231], [0.658, 9.598, 16.13], [3.713, 9.396, 18.361], [5.686, 2.263, 17.245], [0.38, 9.534, 18.073], [5.677, 6.512, 21.639], [9.177, 3.985, 21.84], [2.792, 6.77, 15.924], [1.767, 8.341, 18.901], [3.992, 5.296, 19.978], [2.468, 10.021, 15.074], [7.427, 5.1, 22.122], [7.422, 3.662, 23.652], [5.959, 4.989, 18.004], [0.426, 5.102, 22.127], [7.474, 3.699, 17.523], [3.982, 2.491, 19.487], [9.38, 8.15, 18.434], [0.159, 4.107, 18.166], [2.073, 1.642, 19.507], [9.012, 0.082, 17.959], [7.896, 6.144, 15.672], [2.173, 1.265, 21.642], [2.175, 9.238, 21.841], [9.125, 1.492, 19.49], [0.351, 0.156, 19.904], [2.169, 0.282, 18.025], [0.424, -0.148, 22.127], [5.678, 1.262, 21.642], [5.78, 6.445, 19.45], [2.172, 6.516, 21.644], [6.221, 7.652, 17.722], [3.926, 5.1, 22.123], [1.26, 1.057, 14.783], [3.928, 6.467, 23.597], [1.885, 3.032, 17.858], [9.175, 9.236, 21.836], [3.927, 3.66, 23.65], [3.857, 0.081, 20.032], [5.677, 9.234, 21.835], [5.65, 1.321, 19.456], [7.267, 2.55, 19.313], [7.413, 5.368, 20.112], [0.426, 1.219, 23.602], [8.867, 5.223, 18.073], [8.992, 6.536, 19.566], [2.176, 2.514, 23.227], [7.35, 7.886, 19.797], [7.425, 8.91, 23.652], [0.423, 8.912, 23.653], [0.463, 5.626, 19.757], [10.545, 5.605, 13.595], [2.41, 6.596, 19.539], [2.175, 7.764, 23.229], [3.927, 8.909, 23.651], [0.426, 3.662, 23.655], [7.48, 0.06, 19.961], [7.426, 1.219, 23.601], [4.149, 7.764, 19.439], [3.925, 1.218, 23.596], [2.176, 3.986, 21.838], [9.175, 1.265, 21.645], [5.676, 7.762, 23.225], [9.175, 7.763, 23.225], [0.709, 6.96, 16.29], [7.702, 3.382, 15.56], [3.272, 8.67, 16.532], [9.376, 1.892, 13.997], [2.362, 5.194, 14.75], [9.465, 7.96, 14.458], [9.421, 10.089, 14.805], [7.62, 1.292, 11.517], [2.638, 5.764, 17.712], [9.861, 6.335, 15.208], [4.007, 3.986, 17.928], [0.797, 1.384, 12.581], [0.071, 4.428, 16.177], [6.512, 7.395, 15.804], [3.766, 3.189, 15.883], [7.575, 2.395, 13.972], [0.312, 2.729, 19.825], [4.028, 0.573, 15.781], [7.356, 3.541, 12.424], [7.514, 9.204, 18.334], [1.631, 3.07, 15.477], [6.208, 8.418, 14.228], [2.32, 7.993, 14.216], [5.694, 10.152, 18.228]]}, "notes_on_the_results": {"known_limit": "Where our DFT code holds a lanthanide's 4f shell in the core, it uses pslibrary's PAW files with an added f projector. That projector was set by agreement with VASP, so a repeat in VASP isn't wholly independent. "}, "run_times": ["melt and quench of 2 cells with the learned potential PET-MAD, 64 runs (168 atoms): 2,017 to 6,355 s each on 4 vCPUs (AMD EPYC, Intel Xeon).", "r²SCAN relaxation in our DFT code, 128 runs (168 atoms): 111 to 1,017 s each on 16 vCPUs (AMD EPYC, Intel Xeon).", "HSE06 single point in our DFT code, 4 runs (168 atoms): 610 to 1,222 s each on 16 vCPUs (AMD EPYC, Intel Xeon)."]}